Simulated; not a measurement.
{"material": "amorphous Zr₀.₈La₀.₂O₁.₃₈N₀.₃₅ on GaN", "family": "amorphous insulators on GaN and silicon carbide", "design": {"channel": "GaN", "host": "Zr", "guest": "La", "share": 0.2, "nitrogen": 0.2}, "what": "band alignment of amorphous Zr₀.₈La₀.₂O₁.₃₈N₀.₃₅ on GaN(0001)", "method": "The line-up is the mean of 10 stacks in r²SCAN, and the insulator's edges are the median of 6 vibrating cells in dielectric-dependent PBE0. All were quenched with the learned potential PET-MAD. The channel's edges are HSE06's, with spin–orbit coupling. The code is our DFT code, but for the channel's lattice and spin–orbit shift and the permittivity, which are VASP's. The interfaces are abrupt, with no interlayer. A stack has a gap if r²SCAN gives it over 0.3 eV at its one k-point. The others are averaged in, and the barriers are unsound if they are the majority. The optical permittivity is from r²SCAN in VASP.", "check_against_measurements": {"summary": "Barriers for holes were compared with 18 photoemission values from three groups, mostly of simple oxides on GaN. A change of insulator within one group's values was 0.63 eV off, against 1.03 eV for predicting no change, but among the metal oxides alone it was hardly better than predicting no change. Barriers for electrons failed the same check (1.6 eV off, no better than no change), and oxynitrides, the interface's own dipole and the other properties are unchecked.", "properties": {"barrier for holes": {"bar": "missed, with an error in a change of 0.63 eV, where 0.5 was allowed and predicting no change gives 1.03", "least_change_taken_as_resolved": "0.65 eV"}}, "failed": {"barrier for electrons": "an error in a change of 1.63 eV, against a bar of 0.50 and 1.60 for predicting no change"}}, "known_limit": "Against 12 measured cases on GaN and SiC, ten of this method's conduction edges were within about 0.8 eV, as often high as low. MgO's was about 3 eV too low, and that of an oxide of Al and Ti 1.5 eV too high. So a change in the barrier for electrons between insulators was no better than predicting none.", "caveats": ["By our own rule, a cell is partly crystallised if its cations' strongest Bragg peak is over half a perfect crystal's. Glassy ones have 0.15 to 0.4 of it, and some lie between.", "The hybrid's gaps of these glasses can miss those of real films by about 2 eV either way. Silica's is 9.9 eV against a measured 8.9 (Afanas'ev and Stesmans, 2000), and MgO's barriers on GaN are 2.3 eV for holes and 0.1 for electrons, against a measured 1.2 and 2.8 (Supardan and colleagues, 2019)."], "against_photoemission": "This very pair wasn't compared. In the check's ZrO₂ on GaN, the insulator's conduction edge over the channel's valence edge is 0.32 eV below one group's measured value, and the barrier for holes is 0.75 eV above one group's measured value. Nitrogen moves the valence edge, and this design may miss by another amount.", "percent_of_stacks_with_a_gap": 100.0, "channel_gap_ev": 3.154, "values": {"electron_barrier_ev": 1.048, "hole_barrier_ev": -0.075, "insulator_gap_ev": 4.127, "density_g_cm3": 5.497, "optical_permittivity": 5.028}, "standard_errors_of_sampling": {"electron_barrier_ev": 0.091, "hole_barrier_ev": 0.089, "insulator_gap_ev": 0.045, "density_g_cm3": 0.019, "optical_permittivity": 0.044}, "partly_crystallised_but_counted_with_the_rest": {"stacks": "0 of 10", "cells_of_the_glass": "0 of 6"}, "definitions": "The barrier for holes is the channel's valence edge less the insulator's, and that for electrons is the insulator's conduction edge less the channel's. By our own rule, the glass's valence edge passes over one filled level for every 20 anions, which in oxides usually puts it 0.2 to 0.7 eV under the highest, and with nitrogen can put it further. Its conduction edge passes over up to as many empty levels that are spread over fewer than ten atoms.", "run_times": ["r²SCAN and HSE06 on the channel's crystal in our DFT code (4 atoms): 11 s on 16 vCPUs (Intel Xeon).", "melt, quench and vibrations of the glass with PET-MAD, 6 runs (98 atoms): 1,584 to 4,867 s each on 4 vCPUs (AMD EPYC).", "r²SCAN relaxation of the glass in our DFT code, 6 runs (98 atoms): 214 to 566 s each on 16 vCPUs (Intel Xeon).", "levels of the glass in our DFT code, once with HSE06 and twice with dielectric-dependent PBE0, 6 runs (98 atoms): 334 to 629 s each on 16 vCPUs (Intel Xeon).", "melt and quench of the insulator on the channel with PET-MAD, 10 runs (285 atoms): 766 to 1,573 s each on 16 vCPUs (AMD EPYC, Intel Xeon).", "r²SCAN relaxation of the stack in our DFT code, 10 runs (375 atoms): 398 to 1,068 s each on 16 vCPUs (Intel Xeon)."]}